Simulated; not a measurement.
{"formula": "CdAl4As4S", "space_group": "R3m", "property": "vacancy", "of": {"defect": "Cd vacancy", "charge": 0}, "method": {"name": "r²SCAN supercell, relaxed in a fixed cell", "program": "dft", "known_error": "In 25 pure metals the vacancy's energy was 0.3 eV from the measured one on average and up to 1.1 eV off, and five vacancies other than O's in compounds with a gap were 0.2 to 1.1 eV too low; no alloy or metallic compound was checked, and of magnetic compounds only two oxides, whose O vacancies were 0.3 and 0.9 eV too high."}, "notes": ["It is in a supercell of 70 atoms that repeats every 10.7 Å.", "In the compound the chemical potential of Cd is at most its element's, and wherever it is lower, the vacancy costs less by as much.", "This functional tends to spread holes that may really be localised, with a distortion and a deep level, and no starting structure was made to localise a single one.", "Only the neutral defect was calculated, though in a crystal with a gap a charged one may cost less.", "The remaining notes are on the crystal's structure and ground state.", "The gap in r²SCAN is typically 20 to 30% too narrow, by our tests."], "structure": {"cell": {"a": 4.029, "c": 49.662}, "sites": [["Cd", "3a", 0, 0, 0], ["Al", "3a", 0, 0, 0.1995], ["Al", "3a", 0, 0, 0.4012], ["Al", "3a", 0, 0, 0.5988], ["Al", "3a", 0, 0, 0.8002], ["As", "3a", 0, 0, 0.1498], ["As", "3a", 0, 0, 0.549], ["As", "3a", 0, 0, 0.7505], ["As", "3a", 0, 0, 0.948], ["S", "3a", 0, 0, 0.3555]], "relaxed_in": "r²SCAN", "starting_structure": "a calculated one, made by putting other elements into a structure from the Materials Project or the Crystallography Open Database and relaxing it with the learned potential PET-OMat"}, "values": {"formation_energy_with_its_atom_put_in_its_element_eV": 2.88, "the_same_with_no_atom_moved_eV": 3.35, "element_as": "hcp Cd (space group P6_3/mmc)", "change_of_net_moment_muB": null}, "ground_state": {"method": "r²SCAN", "program": "dft", "energy_above_hull_meV_per_atom": 0, "magnetic_order": "none"}, "notes_on_the_results": {"notes": ["Relaxing moves the nearest atoms: 3 S by 0.19 Å inwards; 1 As by 0.18 Å outwards.", "It has a moment of 0.95 μB. This cell's electrons don't divide between the spins in whole numbers, as a lone defect's would, so its moment is unsure. The crystal's gap in r²SCAN is 1.96 eV, and the vacancy leaves 1.0 empty states in it, about 0.8 eV above the valence band, and 1.0 holes in the valence band or near it. Electrons or holes crowd the band of so small a cell, and an estimate of that, 0.05 eV, has been taken off the energy.", "A learned potential (PET-OMat) gave DFT its first guess, and found no other low minimum by pushing the atoms around this vacancy. Two further starting structures for DFT had a new bond between two of the vacancy's anions. Those gave no clearly lower form. Also relaxed: the same site from a starting structure with bonded anions, 1.17 eV higher (its largest move is S's 1.72 Å and its shortest new contact is As–S at 2.34 Å); the same site from a starting structure with bonded anions, 1.78 eV higher (its largest move is S's 0.96 Å and its shortest new contact is S–S at 2.14 Å)."]}, "run_times": {"this_property": ["The learned potential PET-OMat, relaxations of a supercell with a vacancy (69 atoms, 1 defect position): 33 s on 16 vCPUs (AMD EPYC).", "r²SCAN relaxation in a fixed cell, 5 runs (4 k-points): from 39 s (69 atoms, 8 steps) to 57 s (69 atoms, spin-polarised, 5 steps) on 16 vCPUs (AMD EPYC), summing to 3.9 min.", "r²SCAN single point, 8 runs (69 atoms, spin-polarised): from 25 s (4 k-points) to 85 s (12 k-points) on 16 vCPUs (AMD EPYC), summing to 5.5 min.", "r²SCAN single point, 2 runs (10 atoms): 11 s (28 k-points) and 23 s (84 k-points) on 4 vCPUs (AMD EPYC).", "Together these used 2.7 vCPU-hours.", "Its runs, timed or not, include those on the perfect crystal, but not any shared ones behind its element's energy."]}}